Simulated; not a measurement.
{"reaction": "PH2Cl → PH2 + Cl", "what": "Loss of Cl from chlorophosphine as a radical, in the gas", "about": "Each species is calculated as one uncharged molecule in vacuum, in its lowest form found, whatever its form in a real solid, liquid or vapour. Molecules are chosen to fill series, and some have never been made.", "series": ["Loss of Cl from MH2Cl as a radical, in the gas", "Loss of X from PH2X as a radical, in the gas", "Loss of Cl from PClZ2 as a radical, in the gas"], "method": {"program": "The DFT code, in Gaussian basis sets, with all electrons and scalar relativity (X2C).", "structures": "Shapes, conformers and spins were searched with the learned potential OrbMol-v2. The lowest few of each spin were then relaxed in PBE0-D3(BJ), which also gave the harmonic vibrations. That used x2c-TZVPPall on C and H, and the energies' basis on other atoms.", "energies": "Single points on those structures, each with a search for lower electronic states, in x2c-TZVPPall (quadruple zeta from K on) with added diffuse functions, and with no counterpoise correction. Open shells are unrestricted, and so is a singlet where that lowers it. Each species has the spin that is lowest in ωB97M-V, which is the main method. ωB97M(2) is a double hybrid.", "CCSD(T)": "On restricted Hartree–Fock orbitals, in x2c-TZVPPall, plus MP2's change on going to x2c-QZVPPall with added diffuse functions. Hf to Hg instead have cc-pwCVTZ-PP and cc-pwCVQZ-PP, with core potentials. The valence is correlated, with any shells just under it, and the rest is frozen. It isn't extrapolated to a complete basis.", "thermal_terms": "An ideal gas at 1 bar, of rigid rotors with PBE0-D3(BJ)'s unscaled harmonic vibrations. The entropy of modes under about 100 cm⁻¹ is damped by Grimme's formula. Only one conformer counts, so entropies and free energies of floppy molecules are rough. All the methods share these terms, and the spin–orbit shift.", "charges_and_bond_orders": "Intrinsic charges and spin populations come from the DFT code's own form of intrinsic atomic orbitals, and bond orders are Wiberg–Mayer indices in similar orbitals.", "spin_orbit_coupling": "Only degenerate radicals' first-order lowering is counted, from their PBE0 orbitals, or for a free atom from the DFT code's built-in PBE atom."}, "check_against_measurements": "On 36 measured main-group bond enthalpies (nearly all to H, halogens or alkyls, and none of them to Ga or In), ωB97M-V is off by a mean of 10 kJ/mol (3.1%), and passes the marks that were set beforehand. Its changes between like molecules are 18% off, and 40 of the 40 clear ones have the right sign. The other methods' mean errors are PBE0-D3(BJ) 4.7% on 39, r²SCAN-D4 5.4% on 39, ωB97M(2) 3.3%, CCSD(T) 3.3% on 38. Cases that the two ωB97M functionals were probably fitted to don't count for those.", "check_of_the_search": "Of 139 random reactions that were searched again, with 2.5 times the effort and other random starts, 0 of 263 species and 2 of 32 saddles came out over 4 kJ/mol lower. The largest fall in a barrier was 41 kJ/mol (13%). The reaction enthalpies moved by a mean of 0.1 kJ/mol (0.04%). That leaves out 1 whose repeat hadn't ended.", "products_less_reactants": {"enthalpy_at_298_K_kJ_per_mol": {"ωB97M-V": 333.0, "PBE0-D3(BJ)": 325.6, "r²SCAN-D4": 320.0, "ωB97M(2)": 326.3, "CCSD(T)": 316.4}, "agreement": "The 5 values agree on its sign. They span 17 kJ/mol, or 5% of ωB97M-V's.", "its_parts_kJ_per_mol": {"ωB97M-V electronic energy": 344.6, "spin–orbit shift": -3.7, "PBE0-D3(BJ) zero-point energy": -13.3, "heating to 298 K": 5.4}, "PBE0-D3(BJ)_entropy_at_298_K_J_per_mol_K": 122, "ωB97M-V_Gibbs_energy_at_1_bar_kJ_per_mol": {"298 K": 297, "500 K": 272, "700 K": 246}, "D3(BJ)_dispersion's_part_of_PBE0's_value_kJ_per_mol": 3.9}, "the_broken_bond_in_PBE0-D3(BJ)": {"ligand": "Cl", "distances_Å": {"P–Cl": 2.064}, "bond_order": 0.93, "relaxed_force_constant_N_per_m": 263, "ligand's_intrinsic_charge_e": -0.28, "ligand's_Bader_charge_e": -0.59, "electronic_energy_to_part_the_unrelaxed_fragments_kJ_per_mol": 337, "their_relaxation_afterwards_kJ_per_mol": {"the rest": 0, "the ligand": 0}}, "ceilings_on_the_rate": {"method": "A rough ceiling, as no path was searched: the equilibrium constant, times the rate at which the two products would rejoin if every collision of hard spheres 5 Å across did so, and at most kT/h. A barrier to rejoining, a change of spin or the need to line up makes the real rate lower, perhaps by powers of ten. It's the forward rate alone, in the high-pressure limit, so a small molecule at a reactor's pressure can be far slower, and a surface far faster. The rates aren't checked against measurements, and an error of 10 kJ/mol changes one 8-fold at 300 °C. The methods share their entropies, whose error can be tenfold too, and isn't in the spread.", "200 °C": {"log10_of_the_rate_per_s": {"ωB97M-V": -20.4, "PBE0-D3(BJ)": -19.6, "r²SCAN-D4": -19.0, "ωB97M(2)": -19.6, "CCSD(T)": -18.6}, "spread_across_methods_in_powers_of_ten": 1.8, "in_ωB97M-V": {"set_by": "the products' parting", "ΔH_kJ_per_mol": 335, "log10_of_the_prefactor_of_exp(−ΔH/RT)_per_s": 16.5}}, "300 °C": {"log10_of_the_rate_per_s": {"ωB97M-V": -14.0, "PBE0-D3(BJ)": -13.3, "r²SCAN-D4": -12.8, "ωB97M(2)": -13.4, "CCSD(T)": -12.5}, "spread_across_methods_in_powers_of_ten": 1.5, "in_ωB97M-V": {"set_by": "the products' parting", "ΔH_kJ_per_mol": 335, "log10_of_the_prefactor_of_exp(−ΔH/RT)_per_s": 16.6}}, "400 °C": {"log10_of_the_rate_per_s": {"ωB97M-V": -9.5, "PBE0-D3(BJ)": -8.9, "r²SCAN-D4": -8.5, "ωB97M(2)": -9.0, "CCSD(T)": -8.2}, "spread_across_methods_in_powers_of_ten": 1.3, "in_ωB97M-V": {"set_by": "the products' parting", "ΔH_kJ_per_mol": 335, "log10_of_the_prefactor_of_exp(−ΔH/RT)_per_s": 16.5}}}, "species": [{"species": "PH2Cl", "name": "chlorophosphine", "formula": "H2ClP", "spin": "singlet", "starts_relaxed": {"by the learned potential": 16, "by DFT, until clearly higher": 3}, "in_PBE0-D3(BJ)": {"bonds_to_the_centre": [{"ligand": "H", "count": 2, "distances_Å": {"P–H": 1.421}, "bond_order": 0.97, "relaxed_force_constant_N_per_m": 328, "ligand's_intrinsic_charge_e": 0.01}, {"ligand": "Cl", "count": 1, "distances_Å": {"P–Cl": 2.064}, "bond_order": 0.93, "relaxed_force_constant_N_per_m": 263, "ligand's_intrinsic_charge_e": -0.28}], "angles_degrees": {"Cl–P–H": [97], "H–P–H": [92]}, "centre's_charge_e": {"intrinsic": 0.27, "Bader": 1.59}, "dipole_moment_D": 1.44, "highest_filled_level_eV": -7.74, "orbital_gap_eV": 6.54, "zero_point_energy_kJ_per_mol": 48.6, "entropy_at_298_K_J_per_mol_K": 256, "strongest_harmonic_infrared_bands_[cm⁻¹,km/mol]": [[518, 54], [865, 20], [1110, 14], [2388, 43], [2398, 46]], "atoms_Å": "P 0.000 0.000 0.000; H 1.213 -0.597 -0.437; H 0.628 1.262 0.179; Cl 0.121 -0.614 1.967"}}, {"species": "PH2", "name": "phosphorus dihydride", "formula": "H2P", "spin": "doublet", "⟨S²⟩_in_ωB97M-V": 0.753, "starts_relaxed": {"by the learned potential": 8, "by DFT, until clearly higher": 3}, "in_PBE0-D3(BJ)": {"bonds_to_the_centre": [{"ligand": "H", "count": 2, "distances_Å": {"P–H": 1.423}, "bond_order": 1.0, "relaxed_force_constant_N_per_m": 329, "ligand's_intrinsic_charge_e": 0.01}], "angles_degrees": {"H–P–H": [91]}, "centre's_charge_e": {"intrinsic": -0.02, "Bader": 1.03}, "centre's_intrinsic_spin_population": 1.05, "dipole_moment_D": 0.58, "highest_filled_level_eV": -7.24, "orbital_gap_eV": 4.13, "zero_point_energy_kJ_per_mol": 35.3, "entropy_at_298_K_J_per_mol_K": 213, "strongest_harmonic_infrared_bands_[cm⁻¹,km/mol]": [[1116, 17], [2388, 48], [2398, 57]], "atoms_Å": "P 0.000 0.000 0.000; H -0.328 -0.285 1.355; H 1.155 -0.830 0.067"}}, {"species": "Cl", "name": "chlorine atom", "formula": "Cl", "smiles": "[Cl]", "spin": "doublet", "⟨S²⟩_in_ωB97M-V": 0.752}], "run_times": ["search over shapes, conformers and spins, with the learned potential OrbMol-v2, 2 runs (3 to 4 atoms): 6 to 18 s each on 4 vCPUs (AMD EPYC).", "PBE0-D3(BJ) relaxations and vibrations, in the DFT code, 3 runs (1 to 4 atoms): 5 to 42 s each on 4 vCPUs (AMD EPYC, Intel Xeon).", "single points in four functionals, with PBE0's charges and bond orders, in the DFT code, 3 runs (1 to 4 atoms): 7 to 23 s each on 4 vCPUs (AMD EPYC, Intel Xeon).", "CCSD(T) in a triple-zeta basis, and MP2 in a quadruple-zeta one, in the DFT code, 3 runs (1 to 4 atoms): 4 to 8 s each on 4 vCPUs (AMD EPYC).", "PBE0-D3(BJ) single points of the two unrelaxed fragments, in the DFT code (3 atoms): 7 s on 4 vCPUs (AMD EPYC)."]}